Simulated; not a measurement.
{"formula": "C13H8ClNO4", "space_group": "Cc", "property": "refractive index and optical absorption", "method": {"name": "r²SCAN+rVV10 by independent particles, moved to HSE06's gap, without excitons, local fields, phonons or spin–orbit coupling", "program": "dft", "known_error": "In our tests on three crystals of molecules or rare-gas atoms the refractive index was 6 to 9% too high, partly because their relaxed cells are denser than the measured ones."}, "notes": ["Local fields, which are strong in a molecule or a molecular ion, would lower the index most along its bonds, and can halve the birefringence, though they hardly changed a carbonate's.", "The onsets rest on HSE06's gap, which is too narrow in such crystals, and leave out excitons, which lower a real edge and so take back much of that error, or reverse it. In our two tests, that gap lay 0.3 and 0.4 eV above the measured edge of absorption.", "The remaining notes are on the crystal's structure and ground state.", "In a crystal of molecules, the gap in r²SCAN+rVV10 was typically 35 to 45% narrower than by G₀W₀ in our tests."], "structure": {"cell": {"a": 8.295, "b": 11.116, "c": 13.498, "beta": 109.01}, "sites": [["C", "4a", 0, 0.0562, 0], ["C", "4a", 0.0025, 0.1095, 0.8267], ["C", "4a", 0.1596, 0.1076, 0.0412], ["C", "4a", 0.1623, 0.1613, 0.8706], ["C", "4a", 0.1782, 0.2423, 0.5119], ["C", "4a", 0.222, 0.1822, 0.4347], ["C", "4a", 0.2431, 0.1621, 0.9784], ["C", "4a", 0.2843, 0.2457, 0.6151], ["C", "4a", 0.378, 0.1228, 0.4618], ["C", "4a", 0.4027, 0.2327, 0.0221], ["C", "4a", 0.4235, 0.4426, 0.3922], ["C", "4a", 0.4383, 0.184, 0.6416], ["C", "4a", 0.4855, 0.1228, 0.5653], ["H", "4a", 0.1061, 0.4246, 0.0866], ["H", "4a", 0.1355, 0.1805, 0.3549], ["H", "4a", 0.2243, 0.2027, 0.8201], ["H", "4a", 0.2463, 0.2961, 0.6726], ["H", "4a", 0.4134, 0.0758, 0.4016], ["H", "4a", 0.4416, 0.4877, 0.5509], ["H", "4a", 0.4421, 0.3903, 0.2425], ["H", "4a", 0.5219, 0.1834, 0.7222], ["O", "4a", 0.0229, 0.3052, 0.4817], ["O", "4a", 0.1576, 0.0687, 0.2085], ["O", "4a", 0.4, 0.1088, 0.1876], ["O", "4a", 0.4179, 0.3177, 0.0798], ["N", "4a", 0.245, 0.095, 0.1539], ["Cl", "4a", 0.2268, 0.489, 0.8384]], "relaxed_in": "r²SCAN+rVV10", "starting_structure": "a measured one from the Crystallography Open Database"}, "values": {"refractive_index_at_long_wavelengths": 1.79, "electronic_permittivity": 3.19, "refractive_index_at_589_nm": 1.84, "refractive_index_at_589_nm_by_polarisation": {"along b": 1.64, "at 31° from c": 1.89, "at 50° from a": 1.98}, "birefringence_at_long_wavelengths": 0.295, "birefringence_at_589_nm": 0.338, "abbe_number": 18, "onset_of_direct_absorption_at_1_per_μm_eV": 3.34, "onset_above_band_gap_eV": 0.03, "onset_of_direct_absorption_at_10_per_μm_eV": 3.93, "direct_absorption_at_589_nm_per_μm": 0, "efficiency_of_an_ideal_solar_cell_0.5_μm_thick_by_direct_absorption_percent": 2.0}, "ground_state": {"method": "r²SCAN+rVV10", "program": "dft", "energy_above_hull_meV_per_atom": 400, "magnetic_order": "none"}, "notes_on_the_results": {"notes": ["Every transition is moved up by 0.83 eV, which makes the least direct gap 3.30 eV, as in HSE06. That is also its band gap.", "The transition across r²SCAN+rVV10's least direct gap, at Γ, is weak: its Kane energy 2|p|²/m is 0.04 eV, as a mean over polarisations. That is summed over the 2 transitions within about 0.03 eV of the lowest. The first transition at that point whose mean Kane energy is 1 eV or more lies 2.33 eV higher.", "Some polarisation reaches 1 per μm at 3.31 eV, and at 3.64 eV all of them do, a spread of 0.34 eV. The first polarisation lies at 34° from a and the last along b, 90° apart.", "Up to 10 eV, the mean ε₂, smoothed by 0.1 eV, has 5 peaks, of which the lowest in energy and the most prominent are 0.83 at 3.9 eV, 1.6 at 4.4 eV, 4.0 at 5.6 eV and 5.8 at 6.0 eV.", "The remaining notes are on the crystal's structure and ground state.", "Its volume ends 7% smaller and its cell's b ends 6% shorter than in the measured structure from which it began. The calculation leaves out thermal and zero-point expansion."]}, "run_times": {"this_property": ["HSE06 single point with band energies (54 atoms, 18 k-points, bands at 4 k-points): 45 s on 32 vCPUs (Intel Xeon).", "r²SCAN+rVV10 single point with independent-particle optics (54 atoms, 45 k-points, 234 bands, k·p interpolation between the k-points): 53 s on 16 vCPUs (AMD EPYC).", "r²SCAN+rVV10 single point with independent-particle optics (54 atoms, 45 k-points, 1 k-point for the optics, 72 empty bands): 46 s on 16 vCPUs (AMD EPYC).", "Together these used 50 vCPU-minutes."]}}